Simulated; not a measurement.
{"material": "β-Al₀.₇₅Ga₁.₂₅O₃/β-Al₁.₂₅Ga₀.₇₅O₃ on β-AlGaO₃(001)", "family": "junctions of β-Ga₂O₃'s alloys", "design": {"substrate": "beta-AlGaO3", "face": "001", "first": "beta-Al0.75Ga1.25O3", "second": "beta-Al1.25Ga0.75O3"}, "junction": "β-Al₀.₇₅Ga₁.₂₅O₃/β-Al₁.₂₅Ga₀.₇₅O₃ on β-AlGaO₃(001)", "structure": "β-gallia", "substrate": "β-AlGaO₃", "face": "(001)", "method": {"program": "dft", "version": "0.2.0 for most permittivities and relaxations of superlattices", "settings": "PAW at 520 eV. Each layer is relaxed in r²SCAN as a strained bulk crystal. Its band edges are those of a dielectric-dependent hybrid, which is PBE0 with its share of exact exchange set once to the inverse of the layer's electronic permittivity in r²SCAN. r²SCAN adds the shifts from a finer k-mesh and from spin–orbit coupling. The potentials at the atoms of an r²SCAN superlattice line up the two layers, whose middles are held while the interfaces relax, and the barriers are the mean of its two interfaces'."}, "check_against_measurements": {"summary": "The barrier for electrons was compared with 10 measured junctions of β-(Al,Ga)₂O₃ on β-Ga₂O₃ (Bhuiyan et al., 2020, 2021 and 2023; Wakabayashi et al., 2018), each a valence offset from photoemission plus measured gaps, with up to 52% Al, which was rounded to eighths. Its mean error was 0.07 eV in a value and 0.12 eV in a change between two junctions, but nine of the ten come from one laboratory and are uncertain by 0.15 to 0.2 eV, and four are on (100), which isn't offered here since its calculated value depends by up to 0.2 eV on where the alloy's cell is cut. The barrier for holes, on which the type of alignment rests, failed its check, and the face's effect, alloys with In or more Al, other substrates and the gaps are unchecked.", "properties": {"barrier for electrons": {"bar": "met", "least_change_taken_as_resolved": "0.2 eV"}}, "failed": {"barrier for holes": "an error in a change of 0.133 eV, against a bar of 0.06 and 0.125 for predicting no change"}}, "warnings": "An alloy is one small ordered cell, the interfaces are undoped, and the atoms don't vibrate. Whether a layer could be grown, or would relax its strain, separate or take another structure, is untested.", "definitions": "The barrier for electrons is the second layer's conduction edge less the first's, and that for holes is the first's valence edge less the second's. Of the four methods, the last is the result, and the only one that the check against measurements speaks of. The substrate only sets the lattice in the plane. Strain is positive under tension, against a lattice that in an alloy is interpolated linearly between calculated ones.", "barriers_from_the_first_layer_into_the_second_eV": {"r²SCAN": {"electrons": 0.454, "holes": -0.017}, "HSE06": {"electrons": 0.428, "holes": 0.014}, "dielectric-dependent hybrid": {"electrons": 0.499, "holes": 0.151}, "that hybrid with spin–orbit coupling": {"electrons": 0.499, "holes": 0.151}}, "calculated_alignment": "straddling (type I)", "layers": [{"material": "β-Al₀.₇₅Ga₁.₂₅O₃", "is_an_ordered_model_of_an_alloy": true, "strains_along_the_cell_vectors_in_the_plane_percent": [-0.46, -0.57], "principal_strains_in_the_plane_percent": [-0.57, -0.46], "strain_along_the_growth_percent": 0.17, "mean_bonds_A": {"Al–O": 1.93, "Ga–O": 1.983, "Ga–O in tetrahedra": 1.84}, "electronic_permittivity_r2scan": 3.44, "share_of_exact_exchange": 0.29, "orbitals_of_the_edges_r2scan": {"valence": {"O 2p": 0.98, "Ga 4p": 0.008}, "conduction": {"O 2s": 0.309, "O 2p": 0.053, "Al 3s": 0.129, "Ga 4s": 0.495, "Ga 4p": 0.012}}, "gap_eV": {"r²SCAN": 3.711, "HSE06": 4.846, "dielectric-dependent hybrid": 5.993, "that hybrid with spin–orbit coupling": 5.994}, "structure_before_relaxing_A": {"symbols": ["O", "O", "O", "O", "O", "O", "O", "O", "O", "O", "O", "O", "Al", "Al", "Al", "Ga", "Ga", "Ga", "Ga", "Ga"], "cell": [[12.031, 0.0, 0.0], [0.0, 2.974, 0.0], [-1.382678, 0.0, 5.587144]], "positions": [[1.83302, 0.0, 0.614586], [7.84852, 1.487, 0.614586], [5.612028, 0.0, 1.435896], [11.627528, 1.487, 1.435896], [9.345407, 0.0, 2.441582], [3.329907, 1.487, 2.441582], [1.302915, 0.0, 3.145562], [7.318415, 1.487, 3.145562], [5.036294, 0.0, 4.151248], [-0.979206, 1.487, 4.151248], [8.815301, 0.0, 4.972558], [2.799801, 1.487, 4.972558], [7.506299, 0.0, 1.754363], [1.490799, 1.487, 1.754363], [3.142023, 0.0, 3.832781], [9.157523, 1.487, 3.832781], [10.664761, 0.0, 1.145364], [4.649261, 1.487, 1.145364], [-0.016439, 0.0, 4.441779], [5.999061, 1.487, 4.441779]]}, "structure_after_relaxing_A": {"symbols": ["O", "O", "O", "O", "O", "O", "O", "O", "O", "O", "O", "O", "Al", "Al", "Al", "Ga", "Ga", "Ga", "Ga", "Ga"], "cell": [[12.031, 0.0, 0.0], [0.0, 2.974, 0.0], [-1.403, 0.0, 5.579651]], "positions": [[1.840048, -0.0, 0.675806], [7.796751, 1.487, 0.639458], [5.639546, 0.0, 1.425404], [11.703074, 1.487, 1.455882], [9.294291, -0.0, 2.404518], [3.300584, 1.487, 2.45031], [1.337655, 0.0, 3.130932], [7.278413, 1.487, 3.095529], [4.951289, -0.0, 4.130136], [-0.983044, 1.487, 4.155051], [8.772342, -0.0, 4.98082], [2.783936, 1.487, 4.915155], [7.466563, -0.0, 1.750045], [1.49967, 1.487, 1.789263], [3.138944, 0.0, 3.7985], [9.150913, 1.487, 3.812808], [10.676713, 0.0, 1.159334], [4.618156, 1.487, 1.119122], [0.037066, 0.0, 4.471223], [5.977089, 1.487, 4.437217]]}}, {"material": "β-Al₁.₂₅Ga₀.₇₅O₃", "is_an_ordered_model_of_an_alloy": true, "strains_along_the_cell_vectors_in_the_plane_percent": [0.47, 0.54], "principal_strains_in_the_plane_percent": [0.47, 0.54], "strain_along_the_growth_percent": -0.37, "mean_bonds_A": {"Al–O": 1.935, "Al–O in tetrahedra": 1.786, "Ga–O in tetrahedra": 1.839}, "electronic_permittivity_r2scan": 3.25, "share_of_exact_exchange": 0.308, "orbitals_of_the_edges_r2scan": {"valence": {"O 2p": 0.981, "Al 3p": 0.006, "Ga 4p": 0.006}, "conduction": {"O 2s": 0.307, "O 2p": 0.064, "Al 3s": 0.237, "Ga 4s": 0.379, "Ga 4p": 0.008}}, "gap_eV": {"r²SCAN": 4.148, "HSE06": 5.287, "dielectric-dependent hybrid": 6.643, "that hybrid with spin–orbit coupling": 6.644}, "structure_before_relaxing_A": {"symbols": ["O", "O", "O", "O", "O", "O", "O", "O", "O", "O", "O", "O", "Al", "Al", "Al", "Al", "Al", "Ga", "Ga", "Ga"], "cell": [[12.031, 0.0, 0.0], [0.0, 2.974, 0.0], [-1.368448, 0.0, 5.505326]], "positions": [[1.834586, 0.0, 0.605586], [7.850086, 1.487, 0.605586], [5.615685, 0.0, 1.414869], [11.631185, 1.487, 1.414869], [9.351625, 0.0, 2.405828], [3.336125, 1.487, 2.405828], [1.310927, 0.0, 3.099499], [7.326427, 1.487, 3.099499], [5.046867, 0.0, 4.090457], [-0.968633, 1.487, 4.090457], [8.827966, 0.0, 4.89974], [2.812466, 1.487, 4.89974], [7.510767, 0.0, 1.728672], [1.495267, 1.487, 1.728672], [3.151784, 0.0, 3.776654], [9.167284, 1.487, 3.776654], [10.667678, 0.0, 1.128592], [4.652178, 1.487, 1.128592], [-0.005126, 0.0, 4.376734], [6.010374, 1.487, 4.376734]]}, "structure_after_relaxing_A": {"symbols": ["O", "O", "O", "O", "O", "O", "O", "O", "O", "O", "O", "O", "Al", "Al", "Al", "Al", "Al", "Ga", "Ga", "Ga"], "cell": [[12.031, 0.0, 0.0], [0.0, 2.974, 0.0], [-1.406599, 0.0, 5.50146]], "positions": [[1.771878, 0.0, 0.650268], [7.831271, 1.487, 0.635725], [5.682923, 0.0, 1.435656], [11.606651, 1.487, 1.41056], [9.34896, 0.0, 2.376936], [3.274568, 1.487, 2.402001], [1.301777, 0.0, 3.085182], [7.363156, 1.487, 3.103188], [4.952179, 0.0, 4.063037], [-1.048612, 1.487, 4.063918], [8.865707, 0.0, 4.909178], [2.789458, 1.487, 4.859191], [7.527529, 0.0, 1.746138], [1.435977, 1.487, 1.746467], [3.119823, 0.0, 3.743436], [9.160272, 1.487, 3.774206], [10.668536, 0.0, 1.13348], [4.6487, 1.487, 1.131017], [-0.039158, 0.0, 4.378311], [5.982412, 1.487, 4.366706]]}}], "superlattice": {"thicknesses_A": {"β-Al₀.₇₅Ga₁.₂₅O₃": 13.9, "β-Al₁.₂₅Ga₀.₇₅O₃": 13.8}, "atoms_held": [1, 4, 7, 10, 13, 16, 19, 21, 23, 25, 26, 28, 31, 34, 37, 39, 41, 44, 46, 48, 51, 53, 54, 56, 58, 60, 63, 66, 69, 72, 75, 78, 80, 82, 85, 88, 91, 93, 95, 98], "structure_before_relaxing_A": {"symbols": ["O", "O", "O", "O", "O", "O", "O", "O", "O", "O", "O", "O", "O", "O", "O", "O", "O", "O", "O", "O", "O", "O", "O", "O", "O", "O", "O", "O", "O", "O", "Al", "Al", "Al", "Al", "Al", "Al", "Al", "Al", "Ga", "Ga", "Ga", "Ga", "Ga", "Ga", "Ga", "Ga", "Ga", "Ga", "Ga", "Ga", "O", "O", "O", "O", "O", "O", "O", "O", "O", "O", "O", "O", "O", "O", "O", "O", "O", "O", "O", "O", "O", "O", "O", "O", "O", "O", "O", "O", "O", "O", "Al", "Al", "Al", "Al", "Al", "Al", "Al", "Al", "Al", "Al", "Al", "Al", "Ga", "Ga", "Ga", "Ga", "Ga", "Ga", "Ga", "Ga"], "cell": [[12.031, 0.0, 0.0], [0.0, 2.974, 0.0], [5.007003, 0.0, 27.702778]], "positions": [[1.840048, 0.0, 0.675806], [12.468048, 0.0, 6.255457], [11.065048, 0.0, 11.835108], [7.796751, 1.487, 0.639458], [6.393751, 1.487, 6.219109], [4.990751, 1.487, 11.79876], [5.639546, 0.0, 1.425404], [4.236546, 0.0, 7.005055], [2.833546, 0.0, 12.584706], [11.703074, 1.487, 1.455882], [10.300074, 1.487, 7.035533], [8.897074, 1.487, 12.615184], [9.294291, 0.0, 2.404518], [7.891291, 0.0, 7.984169], [6.488291, 0.0, 13.56382], [3.300584, 1.487, 2.45031], [1.897584, 1.487, 8.029961], [12.525584, 1.487, 13.609612], [1.337655, 0.0, 3.130932], [11.965655, 0.0, 8.710583], [7.278413, 1.487, 3.095529], [5.875413, 1.487, 8.67518], [4.951289, 0.0, 4.130136], [3.548289, 0.0, 9.709787], [11.047956, 1.487, 4.155051], [9.644956, 1.487, 9.734702], [8.772342, 0.0, 4.98082], [7.369342, 0.0, 10.560471], [2.783936, 1.487, 4.915155], [13.411936, 1.487, 10.494806], [7.466563, 0.0, 1.750045], [6.063563, 0.0, 7.329696], [4.660563, 0.0, 12.909347], [1.49967, 1.487, 1.789263], [12.12767, 1.487, 7.368914], [10.72467, 1.487, 12.948565], [3.138944, 0.0, 3.7985], [1.735944, 0.0, 9.378151], [9.150913, 1.487, 3.812808], [7.747913, 1.487, 9.392459], [10.676713, 0.0, 1.159334], [9.273713, 0.0, 6.738985], [7.870713, 0.0, 12.318636], [4.618156, 1.487, 1.119122], [3.215156, 1.487, 6.698773], [13.843156, 1.487, 12.278424], [12.068066, 0.0, 4.471223], [10.665066, 0.0, 10.050874], [5.977089, 1.487, 4.437217], [4.574089, 1.487, 10.016868], [9.592079, 0.0, 17.350125], [8.18548, 0.0, 22.851585], [3.620472, 1.487, 17.335582], [14.244873, 1.487, 22.837042], [13.503124, 0.0, 18.135513], [12.096525, 0.0, 23.636973], [7.395852, 1.487, 18.110417], [5.989253, 1.487, 23.611877], [5.138161, 0.0, 19.076793], [15.762562, 0.0, 24.578253], [11.094769, 1.487, 19.101858], [9.68817, 1.487, 24.603318], [10.528577, 0.0, 14.283579], [9.121978, 0.0, 19.785039], [7.715379, 0.0, 25.286499], [4.558956, 1.487, 14.301585], [15.183357, 1.487, 19.803045], [13.776758, 1.487, 25.304505], [14.178979, 0.0, 15.261434], [12.77238, 0.0, 20.762894], [11.365781, 0.0, 26.264354], [8.178188, 1.487, 15.262315], [6.771589, 1.487, 20.763775], [5.36499, 1.487, 26.265235], [6.061507, 0.0, 16.107575], [4.654908, 0.0, 21.609035], [15.279309, 0.0, 27.110495], [12.016258, 1.487, 16.057588], [10.609659, 1.487, 21.559048], [9.20306, 1.487, 27.060508], [15.34773, 0.0, 18.445995], [13.941131, 0.0, 23.947455], [9.256178, 1.487, 18.446324], [7.849579, 1.487, 23.947784], [12.346623, 0.0, 14.941833], [10.940024, 0.0, 20.443293], [9.533425, 0.0, 25.944753], [6.356072, 1.487, 14.972603], [4.949473, 1.487, 20.474063], [15.573874, 1.487, 25.975523], [6.457737, 0.0, 17.833337], [5.051138, 0.0, 23.334797], [12.468901, 1.487, 17.830874], [11.062302, 1.487, 23.332334], [9.187642, 0.0, 15.576708], [7.781043, 0.0, 21.078168], [6.374444, 0.0, 26.579628], [3.178212, 1.487, 15.565103], [13.802613, 1.487, 21.066563], [12.396014, 1.487, 26.568023]]}, "structure_after_relaxing_A": {"symbols": ["O", "O", "O", "O", "O", "O", "O", "O", "O", "O", "O", "O", "O", "O", "O", "O", "O", "O", "O", "O", "O", "O", "O", "O", "O", "O", "O", "O", "O", "O", "Al", "Al", "Al", "Al", "Al", "Al", "Al", "Al", "Ga", "Ga", "Ga", "Ga", "Ga", "Ga", "Ga", "Ga", "Ga", "Ga", "Ga", "Ga", "O", "O", "O", "O", "O", "O", "O", "O", "O", "O", "O", "O", "O", "O", "O", "O", "O", "O", "O", "O", "O", "O", "O", "O", "O", "O", "O", "O", "O", "O", "Al", "Al", "Al", "Al", "Al", "Al", "Al", "Al", "Al", "Al", "Al", "Al", "Ga", "Ga", "Ga", "Ga", "Ga", "Ga", "Ga", "Ga"], "cell": [[12.031, 0.0, 0.0], [0.0, 2.974, 0.0], [5.007003, 0.0, 27.702778]], "positions": [[1.822476, 0.0, 0.681666], [12.468048, 0.0, 6.255457], [11.064074, 0.0, 11.825046], [7.813693, 1.487, 0.650334], [6.393751, 1.487, 6.219109], [5.00767, 1.487, 11.807324], [5.649616, 0.0, 1.435268], [4.236546, 0.0, 7.005055], [2.85917, 0.0, 12.598331], [11.690765, 1.487, 1.462406], [10.300074, 1.487, 7.035533], [8.890182, 1.487, 12.596535], [9.300172, 0.0, 2.40086], [7.891291, 0.0, 7.984169], [6.492156, 0.0, 13.61026], [3.296545, 1.487, 2.453102], [1.897584, 1.487, 8.029961], [12.522857, 1.487, 13.592431], [1.335855, 0.0, 3.134721], [11.965655, 0.0, 8.710583], [7.28331, 1.487, 3.101058], [5.875413, 1.487, 8.67518], [4.951145, 0.0, 4.129107], [3.548289, 0.0, 9.709787], [11.048544, 1.487, 4.162201], [9.644956, 1.487, 9.734702], [8.772342, 0.0, 4.98082], [7.36398, 0.0, 10.562803], [2.783936, 1.487, 4.915155], [13.421643, 1.487, 10.499887], [7.474935, 0.0, 1.76235], [6.063563, 0.0, 7.329696], [4.694159, 0.0, 12.924045], [1.487029, 1.487, 1.794551], [12.12767, 1.487, 7.368914], [10.71745, 1.487, 12.928991], [3.136721, 0.0, 3.799496], [1.735944, 0.0, 9.378151], [9.158124, 1.487, 3.811785], [7.747913, 1.487, 9.392459], [10.669591, 0.0, 1.131538], [9.273713, 0.0, 6.738985], [7.849626, 0.0, 12.330525], [4.624636, 1.487, 1.137489], [3.215156, 1.487, 6.698773], [13.86242, 1.487, 12.28074], [12.068066, 0.0, 4.471223], [10.661296, 0.0, 10.044977], [5.977089, 1.487, 4.437217], [4.577373, 1.487, 10.02205], [9.58432, 0.0, 17.339858], [8.18548, 0.0, 22.851585], [3.617966, 1.487, 17.336008], [14.244873, 1.487, 22.837042], [13.503124, 0.0, 18.135513], [12.093395, 0.0, 23.631585], [7.395852, 1.487, 18.110417], [5.985552, 1.487, 23.619083], [5.138161, 0.0, 19.076793], [15.764693, 0.0, 24.57222], [11.094769, 1.487, 19.101858], [9.688669, 1.487, 24.605236], [10.54924, 0.0, 14.275053], [9.121978, 0.0, 19.785039], [7.712061, 0.0, 25.29347], [4.533699, 1.487, 14.290638], [15.183357, 1.487, 19.803045], [13.770377, 1.487, 25.291324], [14.179182, 0.0, 15.259518], [12.77238, 0.0, 20.762894], [11.370961, 0.0, 26.265125], [8.169946, 1.487, 15.238914], [6.771589, 1.487, 20.763775], [5.368038, 1.487, 26.298664], [6.046678, 0.0, 16.117869], [4.654908, 0.0, 21.609035], [15.249586, 0.0, 27.05501], [12.023645, 1.487, 16.054253], [10.609659, 1.487, 21.559048], [9.199645, 1.487, 27.060713], [15.34773, 0.0, 18.445995], [13.930529, 0.0, 23.944728], [9.256178, 1.487, 18.446324], [7.848717, 1.487, 23.954042], [12.356083, 0.0, 14.940543], [10.940024, 0.0, 20.443293], [9.536587, 0.0, 25.948682], [6.331598, 1.487, 14.983434], [4.949473, 1.487, 20.474063], [15.579653, 1.487, 25.944207], [6.458162, 0.0, 17.838228], [5.051138, 0.0, 23.334797], [12.469516, 1.487, 17.829098], [11.062302, 1.487, 23.332334], [9.189695, 0.0, 15.557199], [7.781043, 0.0, 21.078168], [6.389485, 0.0, 26.61358], [3.171228, 1.487, 15.566152], [13.802613, 1.487, 21.066563], [12.401827, 1.487, 26.575982]]}}, "run_times": ["r²SCAN relaxation of a strained layer in the DFT code, 2 runs (20 atoms): 44 to 117 s each on 16 vCPUs (AMD EPYC, Intel Xeon).", "r²SCAN bands and permittivity of a strained layer in the DFT code, 2 runs (20 atoms): 85 to 173 s each on 16 vCPUs (AMD EPYC).", "r²SCAN, HSE06, dielectric-dependent hybrid and spin–orbit levels of a strained layer in the DFT code, 2 runs (20 atoms): 65 to 166 s each on 16 vCPUs (AMD EPYC).", "r²SCAN relaxation of the superlattice (100 atoms): 68 s on 16 vCPUs (AMD EPYC)."]}